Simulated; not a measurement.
{"formula": "Mg8Ni2Ir", "space_group": "C2/m", "property": "relaxed structure and formation energy", "method": {"name": "r²SCAN", "program": "dft", "known_error": "On alloys and other crystals with few anions or none in our tests, it missed measured formation enthalpies by 0.05 eV per atom and volumes by 1.5% on average. Its competing phases and elements may have used any of our builds. Put on one zero, their energies agreed within 0.13 meV per atom in nine of ten, but about one magnetic run in fifty ended in another state."}, "notes": ["A learned potential took the relaxation's first steps, and DFT finished it. No distortion of lower symmetry was looked for, except any that an order of spins or orbitals brings, so the crystal may be unstable against one.", "The values with spin–orbit coupling rest on a further run, with no atom moved. All the others leave it out.", "The hull is built from a list of measured and predicted phases of these elements, in the same method. Most of those were relaxed by a learned potential and then loosely by DFT, which in a few left the potential's cell as it was.", "In our tests the cohesive energies of 22 transition metals missed by 0.4 eV per atom on average, and a compound carries its elements' errors in proportion.", "The states at the Fermi level are averaged over about 0.1 eV.", "A label such as Mg1 counts that element's sites, in the structure's order.", "The formation energy is relative to hcp Mg, ferromagnetic fcc Ni and fcc Ir.", "Our list of phases has no other structure of this formula, so none was compared."], "values": {"formation_energy_eV_per_atom": -0.124, "energy_above_hull_meV_per_atom": 78, "cohesive_energy_eV_per_atom": 2.86, "band_gap_eV": 0.0, "states_at_fermi_level_per_eV_per_atom": 0.38, "unenhanced_sommerfeld_coefficient_mJ_per_K2_per_mol_of_atoms": 0.89, "density_g_per_cm3": 4.46, "volume_Å3_per_atom": 17.05, "magnetic_order": "none", "formation_energy_with_spin_orbit_eV_per_atom": -0.119, "band_gap_with_spin_orbit_eV": 0.0, "states_at_fermi_level_with_spin_orbit_per_eV_per_atom": 0.38, "dimensions_of_bonding": 3, "is_polar": false, "nearest_neighbours_Å": {"Mg–Ni": 2.62, "Mg–Ir": 2.68}, "neighbours": {"Mg1": "3 Ni (2 at 2.62 and 1 at 2.82 Å), 1 Ir at 2.75 Å and 6 Mg at 2.86 to 3.04 Å", "Mg2": "3 Ni (1 at 2.62 and 2 at 2.98 Å), 1 Ir at 2.68 Å and 8 Mg at 2.84 to 3.02 Å [distorted cuboctahedron]", "Mg3": "3 Ni (1 at 2.73 and 2 at 2.81 Å), 8 Mg at 2.81 to 3.04 Å and 2 Ir at 3.01 Å", "Mg4": "1 Ni at 2.70 Å, 7 Mg at 2.81 to 2.98 Å and 2 Ir at 2.95 Å", "Ni": "10 Mg at 2.62 to 2.98 Å", "Ir": "12 Mg at 2.68 to 3.01 Å [cuboctahedron]"}, "shortest_distances_of_other_pairs_Å": {"Ni–Ni": 3.58, "Ni–Ir": 3.8}, "lowest_mixture_of_other_formulas": [{"formula": "Mg44Ir7", "space_group": "F-43m", "share_of_atoms": 0.662, "formation_energy_eV_per_atom": -0.228, "structure_is_from": "the Materials Project"}, {"formula": "MgNi2", "space_group": "P6_3/mmc", "share_of_atoms": 0.208, "formation_energy_eV_per_atom": -0.167, "structure_is_from": "the Materials Project"}, {"formula": "Mg2Ni", "space_group": "P6_222", "share_of_atoms": 0.13, "formation_energy_eV_per_atom": -0.123, "structure_is_from": "the Materials Project"}], "energy_above_that_mixture_meV_per_atom": 78}, "structure": {"cell": {"a": 14.04, "b": 4.391, "c": 6.684, "beta": 114.44}, "sites": [["Mg", "4i", 0.1182, 0, 0.4465], ["Mg", "4i", 0.1726, 0, 0.9214], ["Mg", "4i", 0.3439, 0, 0.7845], ["Mg", "4i", 0.4652, 0, 0.257], ["Ni", "4i", 0.2936, 0, 0.3436], ["Ir", "2a", 0, 0, 0]], "relaxed_in": "r²SCAN", "before_relaxation": {"source": "a calculated one from the Alexandria database", "space_group": "C2/m", "cell": {"a": 14.284, "b": 4.405, "c": 6.74, "beta": 114.77}, "sites": [["Mg", "4i", 0.1207, 0, 0.4441], ["Mg", "4i", 0.1704, 0, 0.9173], ["Mg", "4i", 0.3413, 0, 0.785], ["Mg", "4i", 0.4695, 0, 0.2565], ["Ni", "4i", 0.2984, 0, 0.3382], ["Ir", "2a", 0, 0, 0]]}}, "notes_on_the_results": {"notes": ["No lower state came from starting with parallel or opposed spins."]}, "run_times": {"relaxation_and_ground_state": ["The learned potential PET-OMat, first guess at the structure, which DFT may not use (11 atoms): 11 s on 4 vCPUs (AMD EPYC).", "r²SCAN single point, 5 runs (11 atoms): from 10 s (192 k-points, light settings) to 12 s (240 k-points, light settings) on 4 vCPUs (AMD EPYC), summing to 57 s.", "r²SCAN single point, 9 runs: from 9 s (11 atoms, 192 k-points, spin-polarised, light settings) to 33 s (22 atoms, 96 k-points, spin-polarised, light settings) on 16 vCPUs, summing to 2.3 min.", "r²SCAN relaxation, 2 runs (11 atoms, 6 steps): 11 s (192 k-points) and 29 s (480 k-points) on 16 vCPUs.", "r²SCAN single point with band energies (11 atoms, 243 k-points, bands at 338 k-points): 10 s on 16 vCPUs (AMD EPYC).", "r²SCAN single point with density of states (11 atoms, 135 k-points, 1,080-point k-mesh for the density of states): 7 s on 16 vCPUs (AMD EPYC).", "r²SCAN+SOC single point with density of states (11 atoms, 135 k-points, 1,080-point k-mesh for the density of states): 36 s on 16 vCPUs (AMD EPYC).", "Together these used 66 vCPU-minutes."]}}